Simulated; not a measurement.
{"formula": "Ba2RhSbO6", "space_group": "Fm-3m", "property": "relaxed structure and formation energy", "method": {"name": "r²SCAN", "program": "dft", "known_error": "On oxides and halides in our tests, it missed measured formation enthalpies by 0.07 eV per atom and volumes by 1% on average. Its competing phases and elements may have used any of our builds. Put on one zero, their energies agreed within 0.13 meV per atom in nine of ten, but about one magnetic run in fifty ended in another state."}, "notes": ["A learned potential took the relaxation's first steps, and DFT finished it. No distortion of lower symmetry was looked for, except any that an order of spins or orbitals brings, so the crystal may be unstable against one.", "The values with spin–orbit coupling rest on a further run, with no atom moved. All the others leave it out.", "The hull is built from a list of measured and predicted phases of these elements, in the same method. Most of those were relaxed by a learned potential and then loosely by DFT, which in a few left the potential's cell as it was.", "In our tests the cohesive energies of 22 transition metals missed by 0.4 eV per atom on average, and a compound carries its elements' errors in proportion.", "The formation energy is relative to bcc Ba, fcc Rh, rhombohedral Sb and O₂ molecules.", "Our list of phases has no other structure of this formula, so none was compared."], "caution": "Some of these results are doubtful; see the notes after them.", "values": {"formation_energy_eV_per_atom": -2.076, "energy_above_hull_meV_per_atom": 31, "cohesive_energy_eV_per_atom": 4.99, "band_gap_eV": 0.0, "states_at_fermi_level_per_eV_per_atom": null, "unenhanced_sommerfeld_coefficient_mJ_per_K2_per_mol_of_atoms": null, "density_g_per_cm3": 7.36, "volume_Å3_per_atom": 13.43, "magnetic_order": "none", "formation_energy_with_spin_orbit_eV_per_atom": -2.076, "band_gap_with_spin_orbit_eV": 0.0, "states_at_fermi_level_with_spin_orbit_per_eV_per_atom": null, "dimensions_of_bonding": 3, "is_polar": false, "nearest_neighbours_Å": {"Sb–O": 1.98, "Rh–O": 2.08, "Ba–O": 2.87}, "neighbours": {"Ba": "12 O at 2.87 Å [BaO₁₂ cuboctahedron]", "Rh": "6 O at 2.08 Å [RhO₆ octahedron]", "Sb": "6 O at 1.98 Å [SbO₆ octahedron]", "O": "1 Sb at 1.98 Å, 1 Rh at 2.08 Å (Sb–O–Rh 180°) and 4 Ba at 2.87 Å"}, "shortest_distances_of_other_pairs_Å": {"Ba–Rh": 3.52, "Ba–Sb": 3.52}, "lowest_mixture_of_other_formulas": [{"formula": "Ba9Rh8O24", "space_group": "R-3c", "share_of_atoms": 0.41, "formation_energy_eV_per_atom": -1.952, "structure_is_from": "the Materials Project"}, {"formula": "Ba4Sb2O9", "space_group": "P6_3/m", "share_of_atoms": 0.3, "formation_energy_eV_per_atom": -2.485, "structure_is_by_analogy": true}, {"formula": "BaSb2O6", "space_group": "P-31m", "share_of_atoms": 0.27, "formation_energy_eV_per_atom": -2.075, "structure_is_from": "the Materials Project"}, {"formula": "Rh", "share_of_atoms": 0.02}], "energy_above_that_mixture_meV_per_atom": 31}, "structure": {"cell": {"a": 8.129}, "sites": [["Ba", "8c", 0.25, 0.25, 0.25], ["Rh", "4a", 0, 0, 0], ["Sb", "4b", 0.5, 0.5, 0.5], ["O", "24e", 0.2558, 0, 0]], "relaxed_in": "r²SCAN", "before_relaxation": {"source": "a calculated one from the Alexandria database", "space_group": "Fm-3m", "cell": {"a": 8.265}, "sites": [["Ba", "8c", 0.25, 0.25, 0.25], ["Rh", "4a", 0, 0, 0], ["Sb", "4b", 0.5, 0.5, 0.5], ["O", "24e", 0.2546, 0, 0]]}}, "notes_on_the_results": {"notes": ["Through its 12 O, Ba shares faces with 6 Ba, 4 Rh and 4 Sb, and corners with 12 Ba. Through its 6 O, Rh shares faces with 8 Ba, and corners with 6 Sb. Through its 6 O, Sb shares faces with 8 Ba, and corners with 6 Rh.", "No lower state came from starting with parallel or opposed spins.", "It has no gap, as the valence and conduction bands overlap, by at least 0.04 eV.", "With spin–orbit coupling any gap is at most 0.05 eV.", "Its bands, in r²SCAN, touch or overlap only slightly, and that functional can close a real gap.", "No value is given for the states at the Fermi level or the Sommerfeld coefficient, since the states vary too steeply with energy there for an average to describe them."]}, "run_times": {"relaxation_and_ground_state": ["The learned potential PET-MAD, first guess at the structure, which DFT may not use (10 atoms): 12 s on 4 vCPUs (AMD EPYC).", "r²SCAN single point, 9 runs: from 6 s (10 atoms, 5×5×5 k-mesh, light settings) to 16 s (20 atoms, 64 k-points, spin-polarised, light settings) on 4 vCPUs (AMD EPYC), summing to 79 s.", "r²SCAN relaxation (10 atoms, 7×7×7 k-mesh, 4 steps): 11 s on 4 vCPUs (AMD EPYC).", "r²SCAN single point with band energies, 3 runs (10 atoms, 7×7×7 k-mesh): from 7 s (bands at 15 k-points) to 11 s (bands at 72 k-points) on 4 vCPUs (AMD EPYC), summing to 27 s.", "r²SCAN single point with band energies (10 atoms, 7×7×7 k-mesh, bands at 200 k-points): 7 s on 16 vCPUs (AMD EPYC).", "r²SCAN single point with density of states (10 atoms, 5×5×5 k-mesh, 10×10×10 k-mesh for the density of states): 7 s on 4 vCPUs (AMD EPYC).", "r²SCAN+SOC single point with density of states (10 atoms, 5×5×5 k-mesh, 10×10×10 k-mesh for the density of states): 20 s on 16 vCPUs (AMD EPYC).", "r²SCAN+SOC single point with band energies (10 atoms, 5×5×5 k-mesh, bands at 10 k-points): 15 s on 4 vCPUs (AMD EPYC).", "Together these used 17 vCPU-minutes."]}}